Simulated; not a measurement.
{"material": "amorphous Ga₀.₅Si₀.₅O₁.₀₇N₀.₄₆ on 4H-SiC", "family": "amorphous insulators on GaN and silicon carbide", "design": {"channel": "4H-SiC", "host": "Si", "guest": "Ga", "share": 0.5, "nitrogen": 0.3}, "what": "one periodic stack of amorphous Ga₀.₅Si₀.₅O₁.₀₇N₀.₄₆ and 4H-SiC(0001), with two interfaces", "formula": "Ga24C120H24N26O57Si144", "method": "Quenched from the melt with the learned potential PET-MAD, and partly relaxed in r²SCAN with the channel's inner planes held. The barriers use this stack's line-up, HSE06 edges for the channel, and dielectric-dependent PBE0 edges for the vibrating glass. The channel is two mirrored halves, whose backs are capped with hydrogen and face each other across a gap.", "check_against_measurements": {"summary": "Barriers for holes were compared with 18 photoemission values from three groups, mostly of simple oxides on GaN. A change of insulator within one group's values was 0.63 eV off, against 1.03 eV for predicting no change, but among the metal oxides alone it was hardly better than predicting no change. Barriers for electrons failed the same check (1.6 eV off, no better than no change), and oxynitrides, the interface's own dipole and the other properties are unchecked.", "properties": {"barrier for holes": {"bar": "missed, with an error in a change of 0.63 eV, where 0.5 was allowed and predicting no change gives 1.03", "least_change_taken_as_resolved": "0.65 eV"}}, "failed": {"barrier for electrons": "an error in a change of 1.63 eV, against a bar of 0.50 and 1.60 for predicting no change"}}, "known_limit": "Against 12 measured cases on GaN and SiC, ten of this method's conduction edges were within about 0.8 eV, as often high as low. MgO's was about 3 eV too low, and that of an oxide of Al and Ti 1.5 eV too high. So a change in the barrier for electrons between insulators was no better than predicting none.", "caveats": ["By our own rule, a cell is partly crystallised if its cations' strongest Bragg peak is over half a perfect crystal's. Glassy ones have 0.15 to 0.4 of it, and some lie between.", "The hybrid's gaps of these glasses can miss those of real films by about 2 eV either way. Silica's is 9.9 eV against a measured 8.9 (Afanas'ev and Stesmans, 2000), and MgO's barriers on GaN are 2.3 eV for holes and 0.1 for electrons, against a measured 1.2 and 2.8 (Supardan and colleagues, 2019)."], "against_photoemission": "This very pair wasn't compared. In the check's SiO₂ on 4H-SiC, the insulator's conduction edge over the channel's valence edge is 0.13 eV above one group's measured value, and the barrier for holes is 0.88 eV above one group's measured value. Nitrogen moves the valence edge, and this design may miss by another amount.", "quench_ps": 13.8, "partly_crystallised": false, "strongest_bragg_peak_of_the_cations": 0.233, "barriers_ev": {"electrons": 0.558, "holes": 1.593}, "r2scan_gap_at_one_k_point_ev": 0.013, "largest_force_left_ev_angstrom": 0.095, "structure_from_learned_potential": {"lattice_angstrom": [[9.228, 5.328, 0.0], [-9.228, 5.328, 0.0], [0.0, 0.0, 48.267]], "sites_fractional": [["Si", 0.0006, 0.5009, 0.5673], ["Si", 0.1665, 0.8287, 0.5682], ["Si", 0.0032, 0.0008, 0.5685], ["Si", 0.1667, 0.3297, 0.5677], ["Si", 0.3297, 0.6615, 0.5667], ["Si", 0.3326, 0.1666, 0.5645], ["Si", 0.4976, 0.4991, 0.5687], ["Si", 0.6693, 0.8388, 0.5685], ["Si", 0.5025, 0.9967, 0.5687], ["Si", 0.659, 0.3276, 0.5701], ["Si", 0.8293, 0.6598, 0.5711], ["Si", 0.8364, 0.172, 0.5677], ["C", 0.1659, 0.6658, 0.5533], ["C", 0.3345, 0.9977, 0.5555], ["C", 0.165, 0.1643, 0.553], ["C", 0.333, 0.4964, 0.5544], ["C", 0.4999, 0.831, 0.5547], ["C", 0.5001, 0.3351, 0.5546], ["C", 0.6663, 0.6675, 0.5567], ["C", 0.8369, 0.0028, 0.5554], ["C", 0.6653, 0.1652, 0.5551], ["C", 0.8293, 0.4953, 0.556], ["C", 0.9977, 0.8297, 0.5567], ["C", 0.0037, 0.3358, 0.5546], ["Si", 0.1663, 0.6665, 0.5152], ["Si", 0.3337, 0.9989, 0.5158], ["Si", 0.1657, 0.1662, 0.5149], ["Si", 0.3333, 0.4991, 0.5156], ["Si", 0.5002, 0.8332, 0.5158], ["Si", 0.5008, 0.3345, 0.5156], ["Si", 0.6666, 0.6668, 0.5166], ["Si", 0.8341, 0.0005, 0.516], ["Si", 0.6663, 0.1666, 0.5161], ["Si", 0.8322, 0.499, 0.5165], ["Si", 0.9991, 0.8321, 0.5166], ["Si", 0.0009, 0.3341, 0.5156], ["C", 0.1667, 0.5, 0.5027], ["C", 0.3333, 0.8333, 0.5027], ["C", 0.1667, 1.0, 0.5027], ["C", 0.3333, 0.3333, 0.5027], ["C", 0.5, 0.6667, 0.5027], ["C", 0.5, 0.1667, 0.5027], ["C", 0.6667, 0.5, 0.5027], ["C", 0.8333, 0.8333, 0.5027], ["C", 0.6667, 1.0, 0.5027], ["C", 0.8333, 0.3333, 0.5027], ["C", 0.0, 0.6667, 0.5027], ["C", 0.0, 0.1667, 0.5027], ["Si", 0.1667, 0.5, 0.4634], ["Si", 0.3333, 0.8333, 0.4634], ["Si", 0.1667, 1.0, 0.4634], ["Si", 0.3333, 0.3333, 0.4634], ["Si", 0.5, 0.6667, 0.4634], ["Si", 0.5, 0.1667, 0.4634], ["Si", 0.6667, 0.5, 0.4634], ["Si", 0.8333, 0.8333, 0.4634], ["Si", 0.6667, 1.0, 0.4634], ["Si", 0.8333, 0.3333, 0.4634], ["Si", 0.0, 0.6667, 0.4634], ["Si", 0.0, 0.1667, 0.4634], ["C", 0.1667, 0.6667, 0.4504], ["C", 0.3333, 0.0, 0.4504], ["C", 0.1667, 0.1667, 0.4504], ["C", 0.3333, 0.5, 0.4504], ["C", 0.5, 0.8333, 0.4504], ["C", 0.5, 0.3333, 0.4504], ["C", 0.6667, 0.6667, 0.4504], ["C", 0.8333, 0.0, 0.4504], ["C", 0.6667, 0.1667, 0.4504], ["C", 0.8333, 0.5, 0.4504], ["C", 0.0, 0.8333, 0.4504], ["C", 0.0, 0.3333, 0.4504], ["Si", 0.1667, 0.6667, 0.4113], ["Si", 0.3333, 0.0, 0.4113], ["Si", 0.1667, 0.1667, 0.4113], ["Si", 0.3333, 0.5, 0.4113], ["Si", 0.5, 0.8333, 0.4113], ["Si", 0.5, 0.3333, 0.4113], ["Si", 0.6667, 0.6667, 0.4113], ["Si", 0.8333, 0.0, 0.4113], ["Si", 0.6667, 0.1667, 0.4113], ["Si", 0.8333, 0.5, 0.4113], ["Si", 0.0, 0.8333, 0.4113], ["Si", 0.0, 0.3333, 0.4113], ["C", 1.0, 0.5, 0.3983], ["C", 0.1667, 0.8333, 0.3983], ["C", 0.0, 0.0, 0.3983], ["C", 0.1667, 0.3333, 0.3983], ["C", 0.3333, 0.6667, 0.3983], ["C", 0.3333, 0.1667, 0.3983], ["C", 0.5, 0.5, 0.3983], ["C", 0.6667, 0.8333, 0.3983], ["C", 0.5, 1.0, 0.3983], ["C", 0.6667, 0.3333, 0.3983], ["C", 0.8333, 0.6667, 0.3983], ["C", 0.8333, 0.1667, 0.3983], ["Si", 1.0, 0.5, 0.3591], ["Si", 0.1667, 0.8333, 0.3591], ["Si", 0.0, 0.0, 0.3591], ["Si", 0.1667, 0.3333, 0.3591], ["Si", 0.3333, 0.6667, 0.3591], ["Si", 0.3333, 0.1667, 0.3591], ["Si", 0.5, 0.5, 0.3591], ["Si", 0.6667, 0.8333, 0.3591], ["Si", 0.5, 1.0, 0.3591], ["Si", 0.6667, 0.3333, 0.3591], ["Si", 0.8333, 0.6667, 0.3591], ["Si", 0.8333, 0.1667, 0.3591], ["C", 0.1667, 0.6667, 0.346], ["C", 0.3333, 0.0, 0.346], ["C", 0.1667, 0.1667, 0.346], ["C", 0.3333, 0.5, 0.346], ["C", 0.5, 0.8333, 0.346], ["C", 0.5, 0.3333, 0.346], ["C", 0.6667, 0.6667, 0.346], ["C", 0.8333, 0.0, 0.346], ["C", 0.6667, 0.1667, 0.346], ["C", 0.8333, 0.5, 0.346], ["C", 0.0, 0.8333, 0.346], ["C", 0.0, 0.3333, 0.346], ["H", 0.1667, 0.6667, 0.3239], ["H", 0.3333, 0.0, 0.3239], ["H", 0.1667, 0.1667, 0.3239], ["H", 0.3333, 0.5, 0.3239], ["H", 0.5, 0.8333, 0.3239], ["H", 0.5, 0.3333, 0.3239], ["H", 0.6667, 0.6667, 0.3239], ["H", 0.8333, 0.0, 0.3239], ["H", 0.6667, 0.1667, 0.3239], ["H", 0.8333, 0.5, 0.3239], ["H", 0.0, 0.8333, 0.3239], ["H", 0.0, 0.3333, 0.3239], ["Si", 0.002, 0.503, 0.9986], ["Si", 0.1738, 0.8467, 0.9963], ["Si", 0.9946, 0.0049, 0.0002], ["Si", 0.1654, 0.3382, 0.0], ["Si", 0.3364, 0.6738, 0.9995], ["Si", 0.3379, 0.1782, 0.0012], ["Si", 0.5041, 0.5073, 0.002], ["Si", 0.6614, 0.8366, 0.0009], ["Si", 0.5059, 0.0073, 0.0003], ["Si", 0.6676, 0.339, 0.0019], ["Si", 0.8368, 0.6813, 0.9975], ["Si", 0.8362, 0.1749, 1.0], ["C", 0.1676, 0.6743, 0.0105], ["C", 0.3368, 0.008, 0.012], ["C", 0.1656, 0.1707, 0.0124], ["C", 0.3339, 0.5049, 0.0125], ["C", 0.4983, 0.8379, 0.0145], ["C", 0.5027, 0.3405, 0.0155], ["C", 0.6706, 0.6744, 0.0132], ["C", 0.8294, 0.0048, 0.0134], ["C", 0.6704, 0.1737, 0.0135], ["C", 0.8371, 0.5103, 0.0109], ["C", 0.0049, 0.8411, 0.0116], ["C", 0.0013, 0.3393, 0.0141], ["Si", 0.1667, 0.6685, 0.0511], ["Si", 0.3334, 0.0006, 0.0516], ["Si", 0.1662, 0.1672, 0.052], ["Si", 0.3331, 0.5009, 0.052], ["Si", 0.4996, 0.8339, 0.0526], ["Si", 0.5003, 0.3341, 0.0533], ["Si", 0.668, 0.6681, 0.0522], ["Si", 0.8323, 0.0009, 0.0522], ["Si", 0.6674, 0.1675, 0.0524], ["Si", 0.8345, 0.5026, 0.0514], ["Si", 0.0012, 0.8343, 0.0514], ["Si", 0.0001, 0.3344, 0.0524], ["C", 0.1667, 0.5, 0.0651], ["C", 0.3333, 0.8333, 0.0651], ["C", 0.1667, 1.0, 0.0651], ["C", 0.3333, 0.3333, 0.0651], ["C", 0.5, 0.6667, 0.0651], ["C", 0.5, 0.1667, 0.0651], ["C", 0.6667, 0.5, 0.0651], ["C", 0.8333, 0.8333, 0.0651], ["C", 0.6667, 1.0, 0.0651], ["C", 0.8333, 0.3333, 0.0651], ["C", 0.0, 0.6667, 0.0651], ["C", 0.0, 0.1667, 0.0651], ["Si", 0.1667, 0.5, 0.1043], ["Si", 0.3333, 0.8333, 0.1043], ["Si", 0.1667, 1.0, 0.1043], ["Si", 0.3333, 0.3333, 0.1043], ["Si", 0.5, 0.6667, 0.1043], ["Si", 0.5, 0.1667, 0.1043], ["Si", 0.6667, 0.5, 0.1043], ["Si", 0.8333, 0.8333, 0.1043], ["Si", 0.6667, 1.0, 0.1043], ["Si", 0.8333, 0.3333, 0.1043], ["Si", 0.0, 0.6667, 0.1043], ["Si", 0.0, 0.1667, 0.1043], ["C", 0.1667, 0.6667, 0.1174], ["C", 0.3333, 0.0, 0.1174], ["C", 0.1667, 0.1667, 0.1174], ["C", 0.3333, 0.5, 0.1174], ["C", 0.5, 0.8333, 0.1174], ["C", 0.5, 0.3333, 0.1174], ["C", 0.6667, 0.6667, 0.1174], ["C", 0.8333, 0.0, 0.1174], ["C", 0.6667, 0.1667, 0.1174], ["C", 0.8333, 0.5, 0.1174], ["C", 0.0, 0.8333, 0.1174], ["C", 0.0, 0.3333, 0.1174], ["Si", 0.1667, 0.6667, 0.1565], ["Si", 0.3333, 0.0, 0.1565], ["Si", 0.1667, 0.1667, 0.1565], ["Si", 0.3333, 0.5, 0.1565], ["Si", 0.5, 0.8333, 0.1565], ["Si", 0.5, 0.3333, 0.1565], ["Si", 0.6667, 0.6667, 0.1565], ["Si", 0.8333, 0.0, 0.1565], ["Si", 0.6667, 0.1667, 0.1565], ["Si", 0.8333, 0.5, 0.1565], ["Si", 0.0, 0.8333, 0.1565], ["Si", 0.0, 0.3333, 0.1565], ["C", 1.0, 0.5, 0.1694], ["C", 0.1667, 0.8333, 0.1694], ["C", 0.0, 0.0, 0.1694], ["C", 0.1667, 0.3333, 0.1694], ["C", 0.3333, 0.6667, 0.1694], ["C", 0.3333, 0.1667, 0.1694], ["C", 0.5, 0.5, 0.1694], ["C", 0.6667, 0.8333, 0.1694], ["C", 0.5, 1.0, 0.1694], ["C", 0.6667, 0.3333, 0.1694], ["C", 0.8333, 0.6667, 0.1694], ["C", 0.8333, 0.1667, 0.1694], ["Si", 1.0, 0.5, 0.2087], ["Si", 0.1667, 0.8333, 0.2087], ["Si", 0.0, 0.0, 0.2087], ["Si", 0.1667, 0.3333, 0.2087], ["Si", 0.3333, 0.6667, 0.2087], ["Si", 0.3333, 0.1667, 0.2087], ["Si", 0.5, 0.5, 0.2087], ["Si", 0.6667, 0.8333, 0.2087], ["Si", 0.5, 1.0, 0.2087], ["Si", 0.6667, 0.3333, 0.2087], ["Si", 0.8333, 0.6667, 0.2087], ["Si", 0.8333, 0.1667, 0.2087], ["C", 0.1667, 0.6667, 0.2217], ["C", 0.3333, 0.0, 0.2217], ["C", 0.1667, 0.1667, 0.2217], ["C", 0.3333, 0.5, 0.2217], ["C", 0.5, 0.8333, 0.2217], ["C", 0.5, 0.3333, 0.2217], ["C", 0.6667, 0.6667, 0.2217], ["C", 0.8333, 0.0, 0.2217], ["C", 0.6667, 0.1667, 0.2217], ["C", 0.8333, 0.5, 0.2217], ["C", 0.0, 0.8333, 0.2217], ["C", 0.0, 0.3333, 0.2217], ["H", 0.1667, 0.6667, 0.2439], ["H", 0.3333, 0.0, 0.2439], ["H", 0.1667, 0.1667, 0.2439], ["H", 0.3333, 0.5, 0.2439], ["H", 0.5, 0.8333, 0.2439], ["H", 0.5, 0.3333, 0.2439], ["H", 0.6667, 0.6667, 0.2439], ["H", 0.8333, 0.0, 0.2439], ["H", 0.6667, 0.1667, 0.2439], ["H", 0.8333, 0.5, 0.2439], ["H", 0.0, 0.8333, 0.2439], ["H", 0.0, 0.3333, 0.2439], ["O", 0.6876, 0.9518, 0.8771], ["O", 0.2835, 0.7065, 0.8541], ["N", 0.9188, 0.3653, 0.7529], ["O", 0.5019, 0.7896, 0.6423], ["O", 0.2742, 0.0147, 0.6871], ["O", 0.847, 0.1924, 0.6006], ["Ga", 0.7441, 0.1139, 0.6824], ["O", 0.9576, 0.6428, 0.7518], ["N", 0.2677, 0.8988, 0.7955], ["O", 0.6345, 0.8194, 0.9674], ["Ga", 0.6597, 0.9435, 0.7671], ["N", 0.8545, 0.8486, 0.8725], ["N", 0.3499, 0.5104, 0.6601], ["O", 0.8192, 0.6487, 0.6043], ["O", 0.2914, 0.2857, 0.8298], ["O", 0.1901, 0.8696, 0.9619], ["N", 0.307, 0.6425, 0.6013], ["Si", 0.4746, 0.2402, 0.9019], ["O", 0.8425, 0.7161, 0.9636], ["Ga", 0.9875, 0.269, 0.7317], ["N", 0.1903, 0.0735, 0.8694], ["N", 0.4805, 0.8635, 0.9178], ["O", 0.1689, 0.3053, 0.6015], ["Si", 0.2915, 0.4676, 0.7621], ["Si", 0.8946, 0.8652, 0.9444], ["O", 0.5457, 0.4738, 0.8013], ["N", 0.0468, 0.7538, 0.8533], ["Ga", 0.0613, 0.7856, 0.8069], ["O", 0.3183, 0.8931, 0.7367], ["Ga", 0.8237, 0.8697, 0.7906], ["O", 0.032, 0.0229, 0.6024], ["Ga", 0.0228, 0.9808, 0.8884], ["O", 0.5139, 0.987, 0.6027], ["N", 0.3497, 0.0856, 0.9199], ["Si", 0.2734, 0.2509, 0.8629], ["Si", 0.8981, 0.7558, 0.7488], ["O", 0.5998, 0.8184, 0.738], ["N", 0.4256, 0.7904, 0.6974], ["O", 0.1684, 0.3024, 0.8783], ["O", 0.8576, 0.1974, 0.9662], ["Ga", 0.4696, 0.307, 0.6252], ["O", 0.1704, 0.3192, 0.7465], ["Si", 0.1101, 0.4048, 0.892], ["N", 0.6351, 0.314, 0.6055], ["O", 0.3558, 0.6904, 0.9657], ["O", 0.7464, 0.9333, 0.6912], ["Si", 0.5982, 0.9286, 0.6233], ["N", 0.4202, 0.9952, 0.8556], ["Ga", 0.3201, 0.7304, 0.895], ["Ga", 0.2737, 0.7066, 0.7259], ["Ga", 0.6508, 0.3316, 0.6802], ["N", 0.8781, 0.8001, 0.7155], ["O", 0.1722, 0.8061, 0.6018], ["Ga", 0.2968, 0.6474, 0.671], ["O", 0.5842, 0.6562, 0.8903], ["N", 0.0485, 0.5986, 0.8087], ["Si", 0.8739, 0.7379, 0.8501], ["N", 0.8912, 0.794, 0.8167], ["Ga", 0.0758, 0.5888, 0.8466], ["O", 0.9804, 0.9011, 0.7668], ["Ga", 0.5655, 0.018, 0.8789], ["Ga", 0.4153, 0.595, 0.6253], ["Si", 0.1665, 0.6584, 0.6143], ["Ga", 0.9553, 0.4715, 0.683], ["Si", 0.3988, 0.4451, 0.817], ["O", 0.0052, 0.3177, 0.9191], ["N", 0.0392, 0.9196, 0.9234], ["Ga", 0.7645, 0.2639, 0.624], ["O", 0.2451, 0.5466, 0.9052], ["Si", 0.9122, 0.9732, 0.7078], ["O", 0.9623, 0.9966, 0.9673], ["Ga", 0.8099, 0.4434, 0.7392], ["Si", 0.2345, 0.1396, 0.6796], ["Si", 0.5626, 0.5292, 0.8679], ["Si", 0.7132, 0.8279, 0.8914], ["Ga", 0.0315, 0.5144, 0.7763], ["O", 0.7322, 0.6731, 0.7645], ["N", 0.2536, 0.1878, 0.6457], ["O", 0.1384, 0.5826, 0.6993], ["N", 0.5222, 0.9915, 0.9659], ["Si", 0.1746, 0.1653, 0.6153], ["O", 0.3616, 0.2136, 0.9679], ["O", 0.9225, 0.2783, 0.6941], ["O", 0.3203, 0.1728, 0.5984], ["N", 0.8222, 0.402, 0.6526], ["Si", 0.7762, 0.6538, 0.6933], ["O", 0.1635, 0.6532, 0.6473], ["Ga", 0.222, 0.9163, 0.8685], ["O", 0.0167, 0.4353, 0.8697], ["O", 0.0593, 0.0708, 0.69], ["Si", 0.4583, 0.4663, 0.6786], ["O", 0.7726, 0.8646, 0.9237], ["O", 0.5339, 0.0104, 0.7731], ["O", 0.2486, 0.595, 0.7563], ["O", 0.6458, 0.3338, 0.9684], ["O", 0.2968, 0.4753, 0.7962], ["O", 0.7268, 0.5755, 0.8571], ["O", 0.1458, 0.3361, 0.9663], ["O", 0.3637, 0.1342, 0.7567], ["Si", 0.5945, 0.5054, 0.7689], ["Si", 0.5005, 0.8309, 0.9522], ["Ga", 0.7715, 0.5455, 0.6369], ["O", 0.84, 0.6943, 0.6625], ["Si", 0.3719, 0.9918, 0.7666], ["N", 0.6012, 0.1496, 0.6961], ["O", 0.2013, 0.8142, 0.9049], ["O", 0.5422, 0.3715, 0.9244], ["O", 0.5148, 0.4973, 0.9683], ["N", 0.7915, 0.4991, 0.7029], ["Ga", 0.3494, 0.8628, 0.8266], ["Ga", 0.4182, 0.989, 0.701], ["Ga", 0.366, 0.2804, 0.736], ["O", 0.6759, 0.8654, 0.6021], ["O", 0.6012, 0.185, 0.9001], ["O", 0.4846, 0.4898, 0.6034], ["N", 0.5672, 0.4214, 0.657], ["O", 0.645, 0.3961, 0.7579], ["N", 0.443, 0.4701, 0.7513], ["N", 0.5958, 0.6278, 0.6959], ["Ga", 0.4974, 0.0495, 0.9318], ["O", 0.6964, 0.0723, 0.6437], ["N", 0.4517, 0.3399, 0.876], ["Si", 0.5857, 0.7829, 0.7052], ["O", 0.0041, 0.4788, 0.9648], ["Si", 0.5125, 0.3539, 0.9566], ["N", 0.3578, 0.2995, 0.6976], ["Si", 0.1969, 0.9254, 0.9291], ["Si", 0.0039, 0.3337, 0.9521], ["O", 0.9013, 0.0689, 0.7329], ["O", 0.0151, 0.5206, 0.6013], ["O", 0.4648, 0.5498, 0.844]]}, "structure_after_r2scan": {"lattice_angstrom": [[9.228, 5.328, 0.0], [-9.228, 5.328, 0.0], [0.0, 0.0, 48.267]], "sites_fractional": [["Si", 0.9998, 0.4987, 0.5668], ["Si", 0.1661, 0.8268, 0.5681], ["Si", 0.002, 0.9976, 0.5673], ["Si", 0.1658, 0.3274, 0.5678], ["Si", 0.329, 0.6589, 0.5667], ["Si", 0.3303, 0.1642, 0.5668], ["Si", 0.4989, 0.4992, 0.5679], ["Si", 0.6693, 0.8349, 0.5675], ["Si", 0.5025, 0.9928, 0.5688], ["Si", 0.6653, 0.329, 0.5686], ["Si", 0.8328, 0.6599, 0.57], ["Si", 0.8365, 0.1673, 0.5672], ["C", 0.1659, 0.6641, 0.5533], ["C", 0.3349, 0.9975, 0.5567], ["C", 0.1664, 0.1633, 0.5535], ["C", 0.3327, 0.4945, 0.5545], ["C", 0.4991, 0.8282, 0.5545], ["C", 0.4993, 0.3317, 0.5555], ["C", 0.6678, 0.6654, 0.5562], ["C", 0.8362, 0.9996, 0.5547], ["C", 0.6655, 0.1627, 0.5552], ["C", 0.8312, 0.4952, 0.555], ["C", 0.9991, 0.8286, 0.556], ["C", 0.003, 0.3334, 0.5547], ["Si", 0.1663, 0.6662, 0.5151], ["Si", 0.3337, 0.9994, 0.5162], ["Si", 0.1665, 0.1663, 0.5151], ["Si", 0.3331, 0.4988, 0.5155], ["Si", 0.4998, 0.8326, 0.5156], ["Si", 0.4999, 0.3333, 0.5158], ["Si", 0.6669, 0.6665, 0.5162], ["Si", 0.8339, 1.0, 0.5156], ["Si", 0.6663, 0.1659, 0.516], ["Si", 0.8328, 0.4991, 0.5159], ["Si", 0.9994, 0.8319, 0.5162], ["Si", 0.0009, 0.3337, 0.5156], ["C", 0.1667, 0.5, 0.5027], ["C", 0.3333, 0.8333, 0.5027], ["C", 0.1667, 1.0, 0.5027], ["C", 0.3333, 0.3333, 0.5027], ["C", 0.5, 0.6667, 0.5027], ["C", 0.5, 0.1667, 0.5027], ["C", 0.6667, 0.5, 0.5027], ["C", 0.8333, 0.8333, 0.5027], ["C", 0.6667, 1.0, 0.5027], ["C", 0.8333, 0.3333, 0.5027], ["C", 0.0, 0.6667, 0.5027], ["C", 0.0, 0.1667, 0.5027], ["Si", 0.1667, 0.5, 0.4634], ["Si", 0.3333, 0.8333, 0.4634], ["Si", 0.1667, 1.0, 0.4634], ["Si", 0.3333, 0.3333, 0.4634], ["Si", 0.5, 0.6667, 0.4634], ["Si", 0.5, 0.1667, 0.4634], ["Si", 0.6667, 0.5, 0.4634], ["Si", 0.8333, 0.8333, 0.4634], ["Si", 0.6667, 1.0, 0.4634], ["Si", 0.8333, 0.3333, 0.4634], ["Si", 0.0, 0.6667, 0.4634], ["Si", 0.0, 0.1667, 0.4634], ["C", 0.1667, 0.6667, 0.4504], ["C", 0.3333, 0.0, 0.4504], ["C", 0.1667, 0.1667, 0.4504], ["C", 0.3333, 0.5, 0.4504], ["C", 0.5, 0.8333, 0.4504], ["C", 0.5, 0.3333, 0.4504], ["C", 0.6667, 0.6667, 0.4504], ["C", 0.8333, 0.0, 0.4504], ["C", 0.6667, 0.1667, 0.4504], ["C", 0.8333, 0.5, 0.4504], ["C", 0.0, 0.8333, 0.4504], ["C", 0.0, 0.3333, 0.4504], ["Si", 0.1667, 0.6667, 0.4113], ["Si", 0.3333, 0.0, 0.4113], ["Si", 0.1667, 0.1667, 0.4113], ["Si", 0.3333, 0.5, 0.4113], ["Si", 0.5, 0.8333, 0.4113], ["Si", 0.5, 0.3333, 0.4113], ["Si", 0.6667, 0.6667, 0.4113], ["Si", 0.8333, 0.0, 0.4113], ["Si", 0.6667, 0.1667, 0.4113], ["Si", 0.8333, 0.5, 0.4113], ["Si", 0.0, 0.8333, 0.4113], ["Si", 0.0, 0.3333, 0.4113], ["C", 1.0, 0.5, 0.3983], ["C", 0.1667, 0.8333, 0.3983], ["C", 0.0, 0.0, 0.3983], ["C", 0.1667, 0.3333, 0.3983], ["C", 0.3333, 0.6667, 0.3983], ["C", 0.3333, 0.1667, 0.3983], ["C", 0.5, 0.5, 0.3983], ["C", 0.6667, 0.8333, 0.3983], ["C", 0.5, 1.0, 0.3983], ["C", 0.6667, 0.3333, 0.3983], ["C", 0.8333, 0.6667, 0.3983], ["C", 0.8333, 0.1667, 0.3983], ["Si", 1.0, 0.5, 0.3591], ["Si", 0.1667, 0.8333, 0.3591], ["Si", 0.0, 0.0, 0.3591], ["Si", 0.1667, 0.3333, 0.3591], ["Si", 0.3333, 0.6667, 0.3591], ["Si", 0.3333, 0.1667, 0.3591], ["Si", 0.5, 0.5, 0.3591], ["Si", 0.6667, 0.8333, 0.3591], ["Si", 0.5, 1.0, 0.3591], ["Si", 0.6667, 0.3333, 0.3591], ["Si", 0.8333, 0.6667, 0.3591], ["Si", 0.8333, 0.1667, 0.3591], ["C", 0.1667, 0.6667, 0.346], ["C", 0.3333, 0.0, 0.346], ["C", 0.1667, 0.1667, 0.346], ["C", 0.3333, 0.5, 0.346], ["C", 0.5, 0.8333, 0.346], ["C", 0.5, 0.3333, 0.346], ["C", 0.6667, 0.6667, 0.346], ["C", 0.8333, 0.0, 0.346], ["C", 0.6667, 0.1667, 0.346], ["C", 0.8333, 0.5, 0.346], ["C", 0.0, 0.8333, 0.346], ["C", 0.0, 0.3333, 0.346], ["H", 0.1667, 0.6667, 0.3239], ["H", 0.3333, 0.0, 0.3239], ["H", 0.1667, 0.1667, 0.3239], ["H", 0.3333, 0.5, 0.3239], ["H", 0.5, 0.8333, 0.3239], ["H", 0.5, 0.3333, 0.3239], ["H", 0.6667, 0.6667, 0.3239], ["H", 0.8333, 0.0, 0.3239], ["H", 0.6667, 0.1667, 0.3239], ["H", 0.8333, 0.5, 0.3239], ["H", 0.0, 0.8333, 0.3239], ["H", 0.0, 0.3333, 0.3239], ["Si", 0.9999, 0.4989, 0.9987], ["Si", 0.1705, 0.841, 0.9968], ["Si", 0.9915, 0.9992, 0.9998], ["Si", 0.1636, 0.3342, 1.0], ["Si", 0.3342, 0.6691, 0.9997], ["Si", 0.3357, 0.1735, 0.0009], ["Si", 0.5017, 0.503, 0.0014], ["Si", 0.6603, 0.8329, 0.0011], ["Si", 0.5036, 0.0026, 0.0004], ["Si", 0.6657, 0.3353, 0.0016], ["Si", 0.8338, 0.6744, 0.9981], ["Si", 0.834, 0.1706, 0.0005], ["C", 0.1659, 0.6703, 0.0106], ["C", 0.3345, 0.0039, 0.0119], ["C", 0.1633, 0.1663, 0.0119], ["C", 0.3324, 0.5011, 0.0124], ["C", 0.4969, 0.8339, 0.0145], ["C", 0.5007, 0.3369, 0.0151], ["C", 0.668, 0.67, 0.0132], ["C", 0.8283, 0.0012, 0.0133], ["C", 0.6681, 0.1702, 0.0133], ["C", 0.8351, 0.5056, 0.0111], ["C", 0.0025, 0.8367, 0.0117], ["C", 0.0001, 0.336, 0.0141], ["Si", 0.1664, 0.6676, 0.0511], ["Si", 0.3331, 0.0001, 0.0516], ["Si", 0.1656, 0.1662, 0.0518], ["Si", 0.3329, 0.5001, 0.0519], ["Si", 0.4994, 0.8333, 0.0526], ["Si", 0.5001, 0.3338, 0.053], ["Si", 0.6673, 0.6672, 0.0522], ["Si", 0.8321, 0.0002, 0.0522], ["Si", 0.667, 0.167, 0.0523], ["Si", 0.8341, 0.5016, 0.0514], ["Si", 0.0008, 0.8337, 0.0514], ["Si", 1.0, 0.3338, 0.0524], ["C", 0.1667, 0.5, 0.0651], ["C", 0.3333, 0.8333, 0.0651], ["C", 0.1667, 1.0, 0.0651], ["C", 0.3333, 0.3333, 0.0651], ["C", 0.5, 0.6667, 0.0651], ["C", 0.5, 0.1667, 0.0651], ["C", 0.6667, 0.5, 0.0651], ["C", 0.8333, 0.8333, 0.0651], ["C", 0.6667, 1.0, 0.0651], ["C", 0.8333, 0.3333, 0.0651], ["C", 0.0, 0.6667, 0.0651], ["C", 0.0, 0.1667, 0.0651], ["Si", 0.1667, 0.5, 0.1043], ["Si", 0.3333, 0.8333, 0.1043], ["Si", 0.1667, 1.0, 0.1043], ["Si", 0.3333, 0.3333, 0.1043], ["Si", 0.5, 0.6667, 0.1043], ["Si", 0.5, 0.1667, 0.1043], ["Si", 0.6667, 0.5, 0.1043], ["Si", 0.8333, 0.8333, 0.1043], ["Si", 0.6667, 1.0, 0.1043], ["Si", 0.8333, 0.3333, 0.1043], ["Si", 0.0, 0.6667, 0.1043], ["Si", 0.0, 0.1667, 0.1043], ["C", 0.1667, 0.6667, 0.1174], ["C", 0.3333, 0.0, 0.1174], ["C", 0.1667, 0.1667, 0.1174], ["C", 0.3333, 0.5, 0.1174], ["C", 0.5, 0.8333, 0.1174], ["C", 0.5, 0.3333, 0.1174], ["C", 0.6667, 0.6667, 0.1174], ["C", 0.8333, 0.0, 0.1174], ["C", 0.6667, 0.1667, 0.1174], ["C", 0.8333, 0.5, 0.1174], ["C", 0.0, 0.8333, 0.1174], ["C", 0.0, 0.3333, 0.1174], ["Si", 0.1667, 0.6667, 0.1565], ["Si", 0.3333, 0.0, 0.1565], ["Si", 0.1667, 0.1667, 0.1565], ["Si", 0.3333, 0.5, 0.1565], ["Si", 0.5, 0.8333, 0.1565], ["Si", 0.5, 0.3333, 0.1565], ["Si", 0.6667, 0.6667, 0.1565], ["Si", 0.8333, 0.0, 0.1565], ["Si", 0.6667, 0.1667, 0.1565], ["Si", 0.8333, 0.5, 0.1565], ["Si", 0.0, 0.8333, 0.1565], ["Si", 0.0, 0.3333, 0.1565], ["C", 1.0, 0.5, 0.1694], ["C", 0.1667, 0.8333, 0.1694], ["C", 0.0, 0.0, 0.1694], ["C", 0.1667, 0.3333, 0.1694], ["C", 0.3333, 0.6667, 0.1694], ["C", 0.3333, 0.1667, 0.1694], ["C", 0.5, 0.5, 0.1694], ["C", 0.6667, 0.8333, 0.1694], ["C", 0.5, 1.0, 0.1694], ["C", 0.6667, 0.3333, 0.1694], ["C", 0.8333, 0.6667, 0.1694], ["C", 0.8333, 0.1667, 0.1694], ["Si", 1.0, 0.5, 0.2087], ["Si", 0.1667, 0.8333, 0.2087], ["Si", 0.0, 0.0, 0.2087], ["Si", 0.1667, 0.3333, 0.2087], ["Si", 0.3333, 0.6667, 0.2087], ["Si", 0.3333, 0.1667, 0.2087], ["Si", 0.5, 0.5, 0.2087], ["Si", 0.6667, 0.8333, 0.2087], ["Si", 0.5, 1.0, 0.2087], ["Si", 0.6667, 0.3333, 0.2087], ["Si", 0.8333, 0.6667, 0.2087], ["Si", 0.8333, 0.1667, 0.2087], ["C", 0.1667, 0.6667, 0.2217], ["C", 0.3333, 0.0, 0.2217], ["C", 0.1667, 0.1667, 0.2217], ["C", 0.3333, 0.5, 0.2217], ["C", 0.5, 0.8333, 0.2217], ["C", 0.5, 0.3333, 0.2217], ["C", 0.6667, 0.6667, 0.2217], ["C", 0.8333, 0.0, 0.2217], ["C", 0.6667, 0.1667, 0.2217], ["C", 0.8333, 0.5, 0.2217], ["C", 0.0, 0.8333, 0.2217], ["C", 0.0, 0.3333, 0.2217], ["H", 0.1667, 0.6667, 0.2439], ["H", 0.3333, 0.0, 0.2439], ["H", 0.1667, 0.1667, 0.2439], ["H", 0.3333, 0.5, 0.2439], ["H", 0.5, 0.8333, 0.2439], ["H", 0.5, 0.3333, 0.2439], ["H", 0.6667, 0.6667, 0.2439], ["H", 0.8333, 0.0, 0.2439], ["H", 0.6667, 0.1667, 0.2439], ["H", 0.8333, 0.5, 0.2439], ["H", 0.0, 0.8333, 0.2439], ["H", 0.0, 0.3333, 0.2439], ["O", 0.67, 0.9151, 0.8765], ["O", 0.2645, 0.6712, 0.8525], ["N", 0.8475, 0.3041, 0.7553], ["O", 0.5022, 0.7673, 0.6423], ["O", 0.2156, 0.9669, 0.6871], ["O", 0.8461, 0.1785, 0.6004], ["Ga", 0.6955, 0.0567, 0.6832], ["O", 0.9024, 0.5791, 0.7508], ["N", 0.2471, 0.8521, 0.7955], ["O", 0.6338, 0.8151, 0.9673], ["Ga", 0.6341, 0.8933, 0.7634], ["N", 0.8415, 0.815, 0.8726], ["N", 0.3131, 0.4663, 0.6576], ["O", 0.8302, 0.6485, 0.6033], ["O", 0.2558, 0.2554, 0.8309], ["O", 0.183, 0.8572, 0.9621], ["N", 0.3015, 0.6358, 0.6014], ["Si", 0.4605, 0.2176, 0.9015], ["O", 0.836, 0.7008, 0.9641], ["Ga", 0.9207, 0.2054, 0.736], ["N", 0.1716, 0.0395, 0.8681], ["N", 0.4678, 0.8493, 0.9179], ["O", 0.1649, 0.3023, 0.6018], ["Si", 0.2288, 0.4094, 0.7641], ["Si", 0.8825, 0.8461, 0.9448], ["O", 0.4989, 0.4217, 0.7999], ["N", 0.0306, 0.7192, 0.852], ["Ga", 0.0432, 0.7512, 0.8077], ["O", 0.2742, 0.8377, 0.7356], ["Ga", 0.7934, 0.8272, 0.7907], ["O", 0.0273, 0.0157, 0.601], ["Ga", 0.0076, 0.9575, 0.8885], ["O", 0.5159, 0.9786, 0.6031], ["N", 0.334, 0.0654, 0.9195], ["Si", 0.2514, 0.2177, 0.8637], ["Si", 0.8468, 0.6955, 0.7481], ["O", 0.545, 0.7476, 0.7376], ["N", 0.3766, 0.7279, 0.6963], ["O", 0.1483, 0.2646, 0.8814], ["O", 0.8533, 0.1901, 0.9666], ["Ga", 0.4912, 0.3233, 0.6199], ["O", 0.0937, 0.2577, 0.7537], ["Si", 0.0972, 0.3779, 0.8926], ["N", 0.6554, 0.3241, 0.6048], ["O", 0.3536, 0.6828, 0.9657], ["O", 0.6939, 0.8749, 0.6921], ["Si", 0.5921, 0.9063, 0.6229], ["N", 0.4033, 0.9552, 0.8572], ["Ga", 0.3036, 0.7067, 0.8963], ["Ga", 0.2352, 0.6524, 0.7257], ["Ga", 0.6072, 0.2791, 0.6767], ["N", 0.8203, 0.7368, 0.715], ["O", 0.1703, 0.8026, 0.6017], ["Ga", 0.2405, 0.5848, 0.6711], ["O", 0.568, 0.6238, 0.8897], ["N", 0.0111, 0.5551, 0.8075], ["Si", 0.8568, 0.7026, 0.85], ["N", 0.8718, 0.761, 0.8166], ["Ga", 0.0594, 0.5539, 0.8455], ["O", 0.937, 0.8442, 0.7646], ["Ga", 0.5467, 0.9801, 0.8822], ["Ga", 0.4044, 0.5813, 0.6255], ["Si", 0.1625, 0.6544, 0.614], ["Ga", 0.9027, 0.4096, 0.6868], ["Si", 0.3637, 0.4111, 0.8175], ["O", 0.9923, 0.3045, 0.9199], ["N", 0.0248, 0.8969, 0.9232], ["Ga", 0.7536, 0.2332, 0.6239], ["O", 0.2363, 0.5222, 0.9041], ["Si", 0.8495, 0.9106, 0.7109], ["O", 0.9532, 0.9816, 0.9668], ["Ga", 0.7437, 0.3787, 0.7387], ["Si", 0.1704, 0.0914, 0.6825], ["Si", 0.543, 0.498, 0.867], ["Si", 0.6977, 0.794, 0.8912], ["Ga", 0.9808, 0.4711, 0.7737], ["O", 0.6852, 0.6151, 0.7647], ["N", 0.1591, 0.1441, 0.6503], ["O", 0.0914, 0.5247, 0.6991], ["N", 0.5185, 0.9828, 0.9659], ["Si", 0.1545, 0.1572, 0.6168], ["O", 0.3602, 0.2058, 0.9675], ["O", 0.8666, 0.2182, 0.6978], ["O", 0.3165, 0.1755, 0.6022], ["N", 0.801, 0.3655, 0.6527], ["Si", 0.7245, 0.593, 0.6914], ["O", 0.1506, 0.6445, 0.6469], ["Ga", 0.2036, 0.8842, 0.8684], ["O", 0.0063, 0.4031, 0.8687], ["O", 0.0031, 0.0219, 0.6972], ["Si", 0.4032, 0.4011, 0.6778], ["O", 0.7582, 0.8351, 0.9231], ["O", 0.5056, 0.9609, 0.7687], ["O", 0.1826, 0.5351, 0.7562], ["O", 0.6445, 0.3311, 0.9679], ["O", 0.2605, 0.4447, 0.7976], ["O", 0.7069, 0.5427, 0.856], ["O", 0.1419, 0.3304, 0.9662], ["O", 0.3272, 0.0775, 0.7555], ["Si", 0.5355, 0.4585, 0.7673], ["Si", 0.4976, 0.8229, 0.9525], ["Ga", 0.7986, 0.5241, 0.6319], ["O", 0.7896, 0.6338, 0.6607], ["Si", 0.3422, 0.9396, 0.7652], ["N", 0.5478, 0.0932, 0.6929], ["O", 0.1852, 0.7901, 0.9053], ["O", 0.5299, 0.3519, 0.9235], ["O", 0.5106, 0.4901, 0.9675], ["N", 0.7401, 0.4398, 0.702], ["Ga", 0.3379, 0.8302, 0.8271], ["Ga", 0.3619, 0.9414, 0.6997], ["Ga", 0.3517, 0.237, 0.7362], ["O", 0.6734, 0.8526, 0.6012], ["O", 0.5853, 0.1602, 0.9], ["O", 0.4879, 0.4902, 0.603], ["N", 0.4997, 0.3461, 0.6573], ["O", 0.5664, 0.3404, 0.7518], ["N", 0.3791, 0.4182, 0.7511], ["N", 0.5442, 0.566, 0.6941], ["Ga", 0.4848, 0.0387, 0.9329], ["O", 0.6897, 0.0463, 0.6438], ["N", 0.433, 0.3101, 0.8749], ["Si", 0.5328, 0.7196, 0.7046], ["O", 0.0002, 0.473, 0.9648], ["Si", 0.5092, 0.3469, 0.956], ["N", 0.299, 0.2504, 0.6995], ["Si", 0.1837, 0.9057, 0.9294], ["Si", 0.9981, 0.3266, 0.9528], ["O", 0.8198, 0.9992, 0.7363], ["O", 0.0091, 0.5177, 0.6011], ["O", 0.4465, 0.5214, 0.843]]}, "definitions": "The barrier for holes is the channel's valence edge less the insulator's, and that for electrons is the insulator's conduction edge less the channel's. By our own rule, the glass's valence edge passes over one filled level for every 20 anions, which in oxides usually puts it 0.2 to 0.7 eV under the highest, and with nitrogen can put it further. Its conduction edge passes over up to as many empty levels that are spread over fewer than ten atoms.", "run_times": ["r²SCAN and HSE06 on the channel's crystal (8 atoms): 8 s on 16 vCPUs (Intel Xeon).", "melt, quench and vibrations of the glass with PET-MAD, 6 runs (126 atoms): 2,041 to 3,072 s each on 4 vCPUs (AMD EPYC).", "r²SCAN relaxation of the glass in the DFT code, 6 runs (126 atoms): 145 to 223 s each on 16 vCPUs (AMD EPYC).", "levels of the glass in the DFT code, once with HSE06 and twice with dielectric-dependent PBE0, 6 runs (126 atoms): 369 to 1,123 s each on 16 vCPUs (AMD EPYC, Intel Xeon).", "melt and quench of the insulator on the channel with PET-MAD, 10 runs (299 atoms): 1,164 to 3,188 s each on 16 vCPUs (AMD EPYC).", "r²SCAN relaxation of the stack in the DFT code, 10 runs (395 atoms): 195 to 670 s each on 16 vCPUs (AMD EPYC, Intel Xeon)."]}